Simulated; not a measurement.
{"formula": "ZnWO4", "space_group": "P2/c", "property": "relaxed structure and ground state", "method": {"name": "MS2", "program": "VASP 6.6.1", "in_general": "The crystal is relaxed with density functional theory in VASP, a plane-wave PAW code, using MS2, a meta-GGA functional, with spin. DFT starts from a learned potential's guess (PET-MAD or PET-OMat) where that lies near the starting structure, and from the starting structure too where the guess goes far. A few collinear magnetic orders are tried wherever a moment survives, and the relaxation keeps the starting symmetry unless such an order lowers it. All this is at 0 K, for perfectly ordered crystals, without zero-point energy, spin–orbit coupling, a Hubbard U or long-range dispersion forces. VASP gives the energies, forces and stresses, and our own optimiser moves the atoms and the cell, with the stress corrected for the finite cutoff. In our tests, runs on one structure settled in states up to 0.17 eV per atom apart, and volumes were up to 8% too small."}, "values": {"volume_Å3_per_atom": 10.89, "density_g_per_cm3": 7.96, "formation_energy_eV_per_atom": -1.928, "band_gap_eV": 3.03, "least_direct_gap_eV": 3.13, "magnetic_order": "none"}, "structure": {"cell": {"a": 4.667, "b": 5.718, "c": 4.897, "beta": 90.77}, "sites": [["Zn", "2e", 0, 0.1806, 0.25], ["W", "2f", 0.5, 0.6818, 0.25], ["O", "4g", 0.2429, 0.124, 0.5959], ["O", "4g", 0.2827, 0.3948, 0.0641]], "relaxed_in": "MS2", "starting_structure": "a measured one from the Crystallography Open Database", "before_relaxation": {"space_group": "P2/c", "cell": {"a": 4.699, "b": 5.729, "c": 4.937, "beta": 90.61}, "sites": [["Zn", "2e", 0, 0.184, 0.25], ["W", "2f", 0.5, 0.6826, 0.25], ["O", "4g", 0.2435, 0.1223, 0.6004], ["O", "4g", 0.2831, 0.3949, 0.0637]]}}, "measured": ["Measured at 293 K: a = 4.699 Å, b = 5.729 Å, c = 4.937 Å and β = 90.61° (Acta Chemica Scandinavica, 1999; COD 1520641). The relaxed volume is 1.7% smaller. In the measured cell, the relaxed fractional coordinates put every atom within 0.03 Å of its measured place."], "notes_on_the_results": {"notes": ["Relaxed ZnWO₄: space group P2/c, 12 atoms in the primitive cell, 10.89 Å³ per atom, 7.96 g/cm³", "Neighbours: Zn has 6 O (2 at 2.03, 2 at 2.05 and 2 at 2.22 Å) [ZnO₆ octahedron, angles 76 to 106°]. W has 6 O (2 at 1.79, 2 at 1.91 and 2 at 2.13 Å) [WO₆ octahedron, uneven bonds, angles 75 to 104°]. O1 has 1 W at 1.79 Å and 2 Zn at 2.05 and 2.22 Å. O2 has 2 W at 1.91 and 2.13 Å and 1 Zn at 2.03 Å. The shortest Zn–Zn distance is 3.20 Å, W–W 3.21 Å and Zn–W 3.45 Å.", "Formation energy: −1.928 eV per atom, from hcp Zn (space group P6_3/mmc), bcc W (space group Im-3m) and O₂ molecules.", "Magnetism: no moments survive from a start with parallel spins.", "Band gap (MS2): 3.03 eV, indirect, from a point near k = (0.24, 0.5, 0.39) to the zone-boundary point k = (0, 0.5, 0). The least direct gap is 3.13 eV, at the zone-boundary point k = (0, 0.5, 0). Here k is in the reciprocal axes of the conventional cell."]}, "run_times": {"this_calculation": ["VASP, MS2 single point, 2 runs (12 atoms): 7.2 min (36 k-points, spin-polarised, light settings) and 8.1 min (144 k-points) on 4 vCPUs.", "The learned potential PET-OMat, finite-difference Hessian to precondition DFT's relaxation (12 atoms): 12 s on 4 vCPUs (AMD EPYC).", "VASP, MS2 relaxation (12 atoms, 36 k-points, 4 steps): 5.4 min on 16 vCPUs (Intel Xeon).", "VASP, MS2 single point with band energies (12 atoms, 72 k-points, bands at 189 k-points): 6.9 min on 16 vCPUs (AMD EPYC).", "Together these used 4.3 vCPU-hours."]}}